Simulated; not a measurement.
{"series": "Core levels of the products of the adsorption of the halogens on bare W(110)", "what_changes": "the halogen", "about": "These values are gathered from the members' own records, and the series may have further members that aren't given here. A pair of members is compared in the methods that have both. The methods disagree on it if two put it in opposite orders, each by more than any stated margin, and it's otherwise too close to tell if one is within that margin. Signs are counted likewise. A percentage is null where the mean size is within the margin. Agreement between methods doesn't show that they're right.", "quantities": [{"quantity": "shift of the named atom's line from the free molecule's, in eV", "methods_and_checks": ["Plane-wave PAW DFT in VASP 6.6.1, as the difference of total energies with and without a core hole, corrected on a surface for the hole's periodic images. Each functional takes the same structure, which r²SCAN+rVV10 in our DFT code relaxed, mostly from a learned potential's proposal. Each element's binding energies are tied to one measured line, so the functionals' agreement on their size shows little, and it's their changes between members that test them. The runs have a frozen core, and on our test molecules r²SCAN's 2p shifts of Al, Si, P and S were on average 6 to 7% larger than all-electron PySCF's, by up to 0.6 eV, and some metals' were off by as large a share or more. A small shift whose initial- and final-state parts nearly cancel can be off by a larger one. A member with unlike atoms of an element gives the sort that its note names. Unless the quantity names an element, that atom can be of another element from one member to the next, as the one that binds comes first. Outside metals each face has its own zero, its vacuum level, so a change of binding energy between faces includes that of their potentials, and spectra wouldn't show it as it stands. Members can differ in their site and coverage, and their own records have the known errors."], "members": [{"member": "F2", "note": "1s of F, bonded to 2 W of the surface; counted from free F2's F bonded to F; its sort is unchecked against measurements", "r²SCAN": -7.45, "RPBE": -7.61, "PBEsol": -7.43}, {"member": "Cl2", "note": "2p3/2 of Cl, bonded to 3 W of the surface; counted from free Cl2's Cl bonded to Cl; its sort is unchecked against measurements", "r²SCAN": -3.38, "RPBE": -3.48, "PBEsol": -3.29}, {"member": "Br2", "note": "3d5/2 of Br, bonded to 3 W of the surface; counted from free Br2's Br bonded to Br; its sort is unchecked against measurements", "r²SCAN": -2.73, "RPBE": -2.8, "PBEsol": -2.66}], "agreement": {"margin": 0.1, "all methods": {"on_each_member's_sign": {"agree": 3, "disagree": 0}, "on_each_pair's_order": {"agree": 3, "disagree": 0}}, "RPBE against r²SCAN": {"on_each_member's_sign": {"agree": 3, "disagree": 0}, "on_each_pair's_order": {"agree": 3, "disagree": 0}, "mean_difference": -0.11, "mean_absolute_difference_as_percent_of_the_mean_size": 2.4, "mean_absolute_difference_in_changes_between_members_as_percent_of_their_mean_size": 1.9}, "PBEsol against r²SCAN": {"on_each_member's_sign": {"agree": 3, "disagree": 0}, "on_each_pair's_order": {"agree": 3, "disagree": 0}, "mean_difference": 0.06, "mean_absolute_difference_as_percent_of_the_mean_size": 1.3, "mean_absolute_difference_in_changes_between_members_as_percent_of_their_mean_size": 1.5}}}, {"quantity": "shift from the substrate's own line, of a surface atom that the species has changed, in eV", "methods_and_checks": ["Plane-wave PAW DFT in VASP 6.6.1, as the difference of total energies with and without a core hole, corrected on a surface for the hole's periodic images. Each functional takes the same structure, which r²SCAN+rVV10 in our DFT code relaxed, mostly from a learned potential's proposal. Each element's binding energies are tied to one measured line, so the functionals' agreement on their size shows little, and it's their changes between members that test them. The runs have a frozen core, and on our test molecules r²SCAN's 2p shifts of Al, Si, P and S were on average 6 to 7% larger than all-electron PySCF's, by up to 0.6 eV, and some metals' were off by as large a share or more. A small shift whose initial- and final-state parts nearly cancel can be off by a larger one. A member with unlike atoms of an element gives the sort that its note names. Unless the quantity names an element, that atom can be of another element from one member to the next, as the one that binds comes first. Outside metals each face has its own zero, its vacuum level, so a change of binding energy between faces includes that of their potentials, and spectra wouldn't show it as it stands. Members can differ in their site and coverage, and their own records have the known errors."], "members": [{"member": "F2", "note": "4f7/2 of surface W bonded to 10 W, and to F of the species; its sort is unchecked against measurements", "r²SCAN": 0.03, "RPBE": 0.04, "PBEsol": 0.05}, {"member": "Cl2", "note": "4f7/2 of surface W bonded to 10 W, and to Cl of the species; its sort is unchecked against measurements", "r²SCAN": -0.13, "RPBE": -0.13, "PBEsol": -0.12}, {"member": "Br2", "note": "4f7/2 of surface W bonded to 10 W, and to Br of the species; its sort is unchecked against measurements", "r²SCAN": -0.15, "RPBE": -0.15, "PBEsol": -0.14}], "agreement": {"margin": 0.1, "all methods": {"on_each_member's_sign": {"agree": 2, "disagree": 0, "too_close_to_tell": 1}, "on_each_pair's_order": {"agree": 2, "disagree": 0, "too_close_to_tell": 1}}, "RPBE against r²SCAN": {"on_each_member's_sign": {"agree": 2, "disagree": 0, "too_close_to_tell": 1}, "on_each_pair's_order": {"agree": 2, "disagree": 0, "too_close_to_tell": 1}, "mean_difference": 0.00333, "mean_absolute_difference_as_percent_of_the_mean_size": 3.2, "mean_absolute_difference_in_changes_between_members_as_percent_of_their_mean_size": 5.6}, "PBEsol against r²SCAN": {"on_each_member's_sign": {"agree": 2, "disagree": 0, "too_close_to_tell": 1}, "on_each_pair's_order": {"agree": 2, "disagree": 0, "too_close_to_tell": 1}, "mean_difference": 0.0133, "mean_absolute_difference_as_percent_of_the_mean_size": 12.9, "mean_absolute_difference_in_changes_between_members_as_percent_of_their_mean_size": 5.6}}}]}